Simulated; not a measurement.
{"formula": "BiCuGe2S6", "space_group": "C2/c", "property": "spin–orbit splittings at the band edges", "method": {"name": "r²SCAN with spin–orbit coupling", "program": "dft", "known_error": "In our tests on 11 semiconductors with no atom heavier than tellurium, r²SCAN's split-off energies were typically 5% under the measured ones (in Carrier and Wei, arXiv:cond-mat/0403409), while its gaps are usually too narrow, and its spin splittings have had only one test against measurement (Sakano et al., arXiv:1205.3005)."}, "notes": ["The bands, and so the gap, were made self-consistent with spin–orbit coupling, with no atom moved.", "The crystal has an inversion, which with time reversal keeps every level twofold, so no band's spins are split.", "Coordinates of k are in the reciprocal axes of the conventional cell.", "The remaining notes are on the crystal's structure and ground state.", "r²SCAN puts Cu's and Ag's filled d levels too high, so such a compound's gap is typically 0.6 to 1.1 eV too narrow, and can close.", "With spin–orbit coupling a gap in r²SCAN is usually too narrow, so it needn't be nearer the real one than the gap without."], "values": {"r²SCAN_gap_without_the_coupling_eV": 1.08, "r²SCAN_gap_with_the_coupling_eV": 0.83, "valence_top_at": "zone-boundary point k = (1, 0, 0)", "conduction_bottom_at": "zone-boundary point k = (0.5, 0.5, −0.5)", "valence_spin_splitting_meV": 0, "valence_spin_splitting_coefficient_α_eV_Å": 0, "conduction_spin_splitting_meV": 0, "conduction_spin_splitting_coefficient_α_eV_Å": 0}, "structure": {"cell": {"a": 12.609, "b": 11.704, "c": 6.63, "beta": 109.69}, "sites": [["Bi", "4e", 0, 0.1293, 0.25], ["Cu", "4e", 0, 0.7657, 0.25], ["Ge", "8f", 0.1943, 0.4259, 0.2257], ["S", "8f", 0.1176, 0.0751, 0.6779], ["S", "8f", 0.1312, 0.2587, 0.073], ["S", "8f", 0.1298, 0.4259, 0.5034]], "relaxed_in": "r²SCAN", "starting_structure": "a calculated one from the Alexandria database"}, "ground_state": {"method": "r²SCAN", "program": "dft", "energy_above_hull_meV_per_atom": 100, "magnetic_order": "none"}, "notes_on_the_results": {"notes": ["Without the coupling, neither edge is a threefold level that lies clear of the other bands, so no split-off energy is given."]}, "run_times": {"this_property": ["r²SCAN+SOC single point with band energies (20 atoms, 24 k-points, with a search for the band edges over many further k-points): 19 s on 16 vCPUs (AMD EPYC)."]}}